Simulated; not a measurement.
{"formula": "BaSr4In2", "space_group": "R-3m", "property": "orbital make-up of the electronic states", "method": {"name": "r²SCAN, with Löwdin's projections of the states", "program": "our DFT code", "known_error": "In our tests on 61 crystals, our DFT code and VASP agreed within 0.05 eV on a centre and 1 point on a share nine times in ten, but another choice of orbitals often changes a share by 10 to 60% of itself, and typically moves a centre by 0.1 eV, or by 0.3 for an early metal's d and 0.7 for a metal's p."}, "notes": ["Our DFT code projects the states on free atoms' orbitals, made orthogonal by Löwdin's method, and our own script averages over energy, so counts and shares are approximate.", "A shell's centre is the mean energy of the middle 80% of its filled states, over all its element's atoms, and its marks are the means around their 10% and 90% points. Its count includes its share of the bonds, so a formally empty shell has one too.", "Energies are from the Fermi level, and states are counted down to −17 eV. A shell may have gaps between its marks, so its centre is a mean and needn't be a level. Weight in a distant band can pull a mark far out, and the centre too.", "Densities of states are of both spins, and are converged to about 5%, except beside narrow peaks and in dips. Those at the Fermi level are averaged over about 0.1 eV, so beside a steep edge they take in its tail.", "The rest of the states lies in shells that aren't named, such as most elements' outer s, or in no orbital, as between the atoms. Most metals' empty p shells aren't projected on, so their neighbours' counts and shares take in part of that weight.", "The empty d shells of Ba and Sr are projected on for the shares, and not for the counts.", "The d shells of Ba and Sr are wide enough to take in part of the neighbours' states, so their weight at the Fermi level can be too high.", "These states are calculated without spin–orbit coupling, which would split Ba 5p and In 5p."], "caution": "Some of these results are doubtful; see the notes after them.", "structure": {"cell": {"a": 5.936, "c": 28.687}, "sites": [["Ba", "3a", 0, 0, 0], ["Sr", "6c", 0, 0, 0.1362], ["Sr", "6c", 0, 0, 0.3926], ["In", "6c", 0, 0, 0.2569]], "relaxed_in": "r²SCAN", "starting_structure": "a calculated one from the Alexandria database"}, "values": {"filled_shells": {"Ba 5p": {"electrons_per_atom": 6.0, "centre_eV": -14.57, "lower_mark_eV": -14.6, "upper_mark_eV": -14.5}, "In 5s": {"electrons_per_atom": 1.6, "centre_eV": -4.89, "lower_mark_eV": -5.2, "upper_mark_eV": -3.6}, "In 5p": {"electrons_per_atom": 3.9, "centre_eV": -0.79, "lower_mark_eV": -1.8, "upper_mark_eV": -0.2}}, "states_at_the_fermi_level_per_eV_per_atom": 0.17, "mean_states_per_eV_per_atom_in_ranges_from_the_fermi_level": {"−1.5 to 0 eV": 0.83, "−0.3 to 0 eV": 0.96, "0 to 0.3 eV": 0.29, "0 to 1.5 eV": 0.83}, "shares_at_the_fermi_level_percent": {"In 5p": 54, "Sr 4d": 34, "Ba 5d": 3, "the rest": 8}, "states_at_the_fermi_level_per_eV_per_atom_of_its_element": {"Ba 5d": 0.043, "Sr 4d": 0.1, "In 5s": 0.003, "In 5p": 0.33}}, "ground_state": {"method": "r²SCAN", "program": "our DFT code", "energy_above_hull_meV_per_atom": 32, "magnetic_order": "none"}, "notes_on_the_results": {"notes": ["Averaged over about 0.1 eV, the curve that gives the ranges' means has 0.297 at its own Fermi level, so the figures at the Fermi level depend much on how the states are smeared and sampled.", "Within 1.5 eV of the Fermi level the density of states, per eV and atom and averaged over about 0.1 eV, is highest (1.58) at +1.20 eV. Within 1.5 eV of the Fermi level it is lowest (0.15) at +0.10 eV.", "The remaining notes are on the crystal's structure and ground state.", "The ground state's bands, in r²SCAN, touch or overlap only slightly, and that functional can close a real gap."]}, "run_times": {"this_property": ["Our DFT code, r²SCAN single point with density of states, 2 runs (7 atoms, 7×7×7 k-mesh, 13×13×13 k-mesh for the density of states): 27 to 28 s each on 16 vCPUs (AMD EPYC).", "Of these, the runs added for the analysis of the shells (methods run: r²SCAN) used 7.2 vCPU-minutes.", "Of these, the runs added for the analysis of the Fermi level (methods run: r²SCAN) used 7.5 vCPU-minutes.", "A calculation may also rest on runs that weren't added for it."]}}